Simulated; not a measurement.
{"formula": "HgZnTe2", "space_group": "Pna2_1", "property": "lattice thermal conductivity", "of": {"temperature_K": 300}, "method": {"name": "the phonons' Boltzmann equation with three-phonon, four-phonon and isotope scattering, and wave-like tunnelling between branches, on forces from r²SCAN+rVV10", "program": "The DFT code, phono3py 4.13 and FourPhonon 1.3, with our own scripts for the force constants", "known_error": "In our test of r²SCAN near 300 K on 7 crystals with such strongly damped phonons, it was typically a factor of 1.4 from the measured value, and mostly too low."}, "notes": ["Hg and Zn are ordered here on sites with like surroundings, over which a real sample may mix them at random. The conductivity is the ordered model's. Scattering by disorder is left out, so the disordered alloy's may be several times lower, above all where it mixes unlike masses.", "The conductivity is a mean over directions, for the perfect lattice as it is at 0 K, whether or not that survives to this temperature.", "The force constants were fitted to the forces in 86 randomly displaced supercells, with Born charges found by perturbation theory with r²SCAN.", "The strongest bonds set the cubic forces' share, which says little of a loosely held atom.", "The carriers' medians are weighted by the heat that each mode carries, and that of the free path needn't be the product of the other two. These medians follow whichever modes still carry the heat, so more scattering can raise them.", "Branches are counted from the lowest at each wavevector.", "The phonons' mesh has 441 wavevectors, and a listed mode's share of the heat is that of all its equivalent wavevectors together. The modes nearest Γ also stand for the longer waves that the mesh misses, so their shares, and those of the lowest frequencies, depend on the mesh. The four-phonon rates are sampled at random, so the lifetime and share of a mode that is scattered mostly that way can be far off.", "Tunnelling between branches is in the conductivity, and is left out of the shares of the heat and of the medians.", "An element's sites are numbered in the order in which the structure lists them.", "Wavevectors q are in the reciprocal axes of the conventional cell.", "The values leave out spin–orbit coupling.", "The remaining notes are on the crystal's structure and ground state.", "The ground state's two gaps alone don't show whether spin–orbit coupling has inverted the bands.", "Without spin–orbit coupling, a narrow gap in r²SCAN+rVV10 of a compound of Sb, Te, Hg or Tl can be too wide as well as too narrow.", "With spin–orbit coupling a gap in r²SCAN+rVV10 is usually too narrow, unless the bands are inverted, so it needn't be nearer the real one than the gap without."], "caution": "Some of these results are doubtful; see the notes after them.", "structure": {"cell": {"a": 7.673, "b": 8.883, "c": 7.317}, "sites": [["Hg", "4a", 0.0865, 0.1242, 0], ["Zn", "4a", 0.079, 0.6255, 0.0032], ["Te", "4a", 0.0714, 0.6139, 0.6428], ["Te", "4a", 0.0948, 0.1362, 0.6148]], "relaxed_in": "r²SCAN+rVV10", "starting_structure": "a calculated one from the Alexandria database"}, "values": {"conductivity_W_per_m_K": 0.83, "conductivity_by_axis_W_per_m_K": {"a": 0.77, "b": 0.81, "c": 0.92}, "isotopically_pure_conductivity_W_per_m_K": 0.84, "conductivity_in_100_nm_grains_W_per_m_K": 0.57, "conductivity_by_axis_within_one_100_nm_grain_W_per_m_K": {"a": 0.52, "b": 0.59, "c": 0.6}, "frequency_below_which_heat_is_carried_in_100_nm_grains_cm-1": {"50%": 35, "90%": 82}, "percent_of_heat_by_the_lowest_three_branches_in_100_nm_grains": 39, "lattice_thermal_diffusivity_mm2_per_s": 0.65, "isochoric_heat_capacity_MJ_per_m3_K": 1.29, "heat_carriers": {"median_free_path_nm": 30, "median_speed_km_per_s": 1.4, "median_lifetime_ps": 26, "percent_of_heat_capacity_that_carries_half_the_heat": 0.44}, "frequency_below_which_heat_is_carried_cm-1": {"50%": 18, "90%": 76}, "percent_of_heat_by_frequency_cm-1": {"0 to 10": 21, "10 to 20": 34, "20 to 30": 8, "30 to 40": 8, "40 to 50": 3, "50 to 60": 3, "60 to 70": 9, "70 to 80": 7, "80 to 90": 4, "over 90": 4}, "percent_of_heat_by_branch": {"1": 26, "2": 26, "3": 6, "4": 1, "5": 1, "6": 2, "7 to 48": 39}, "modes_that_carry_the_most_heat": [{"branch": 2, "at": "q = (0, 0, 1/9)", "equivalent_wavevectors": 2, "frequency_cm-1": 7, "speed_km_per_s": 1.3, "lifetime_ps": 330, "percent_of_heat": 4.8}, {"branch": 1, "at": "q = (0, 0, 1/9)", "equivalent_wavevectors": 2, "frequency_cm-1": 7, "speed_km_per_s": 1.3, "lifetime_ps": 290, "percent_of_heat": 4.1}, {"branch": 2, "at": "q = (0, 1/7, 0)", "equivalent_wavevectors": 2, "frequency_cm-1": 8, "speed_km_per_s": 1.5, "lifetime_ps": 180, "percent_of_heat": 3.5}, {"branch": 2, "at": "q = (1/7, 0, 0)", "equivalent_wavevectors": 2, "frequency_cm-1": 9, "speed_km_per_s": 1.4, "lifetime_ps": 170, "percent_of_heat": 3.5}, {"branch": 1, "at": "q = (1/7, 0, 0)", "equivalent_wavevectors": 2, "frequency_cm-1": 9, "speed_km_per_s": 1.4, "lifetime_ps": 150, "percent_of_heat": 3.4}, {"branch": 2, "at": "q = (0, 1/7, 1/9)", "equivalent_wavevectors": 4, "frequency_cm-1": 13, "speed_km_per_s": 1.7, "lifetime_ps": 69, "percent_of_heat": 3.1}, {"branch": 1, "at": "q = (1/7, 0, 1/9)", "equivalent_wavevectors": 4, "frequency_cm-1": 12, "speed_km_per_s": 1.3, "lifetime_ps": 97, "percent_of_heat": 2.9}, {"branch": 1, "at": "q = (0, 1/7, 1/9)", "equivalent_wavevectors": 4, "frequency_cm-1": 10, "speed_km_per_s": 1.4, "lifetime_ps": 93, "percent_of_heat": 2.8}], "heat_capacity_weighted_anharmonic_linewidth_percent_of_frequency": 4.3, "cubic_forces_at_classical_thermal_displacements_percent_of_harmonic": 25, "four_phonon_percent_of_heat_carrying_phonons_scattering": 27, "tunnelling_percent_of_conductivity": 11}, "ground_state": {"method": "r²SCAN+rVV10", "program": "dft", "energy_above_hull_meV_per_atom": 8, "magnetic_order": "none"}, "notes_on_the_results": {"notes": ["The conductivity would be 52% higher without four-phonon scattering, and 1% lower in the relaxation-time approximation.", "Our own correction for the longest sound waves, which phono3py's mesh samples poorly, gives 15% of the conductivity.", "The grains' walls are taken to scatter every phonon. The conductivity in grains includes 0.09 W/(m K) of tunnelling, which was calculated again with the walls' scattering added to the modes' widths. The values by axis within one grain include tunnelling.", "Tunnelling isn't calculated again for the mean values without four-phonon scattering and with one isotope of each element, but is held at 0.09 W/(m K).", "By the fitted force constants, the lowest optical mode at Γ is 22 cm⁻¹, moving the atoms mostly along b, with 65% of its kinetic energy on Hg and 30% on Te (21% on Te2); and the lowest mode of the waves that double the cell, at q = (1/2, 0, 0), is 19 cm⁻¹, with 65% of its kinetic energy on Hg and 31% on Te (16% on Te2 and 15% on Te1). Under 40 cm⁻¹ the fit can be off by tens of cm⁻¹, and can hide a weak instability. A mode can be low because its atoms are heavy, so these shares needn't show which atom is held most loosely.", "At 300 K its phonons are strongly damped. Heat then also shifts their frequencies, which is left out, and can change the value by a third or more.", "A separate calculation of its harmonic spectrum, by frozen waves, found no imaginary mode at its own wavevectors.", "The remaining notes are on the crystal's structure and ground state.", "Another structure of this formula, one built by analogy in space group I-42d, lies 5 meV per atom below the crystal."]}, "run_times": {"this_property": ["Drawing of randomly displaced supercells: 1 s on 4 vCPUs (AMD EPYC).", "r²SCAN+rVV10 single point, 90 runs: from 13 s (64 atoms, 4 k-points) to 94 s (80 atoms, 2×2×2 k-mesh) on 16 vCPUs, summing to 53 min.", "r²SCAN DFPT permittivity and Born charges with their ground state (16 atoms, 96 k-points, further k-points of its own for the field's response): 5.3 min on 16 vCPUs (Intel Xeon).", "phono3py and FourPhonon, phonon Boltzmann transport with three-phonon scattering and randomly sampled four-phonon processes, after a fit of force constants to given forces (16 atoms, 441 three-phonon q-points): 2.5 min on 16 vCPUs (AMD EPYC).", "Together these used 16 vCPU-hours."]}}